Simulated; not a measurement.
{"formula": "Zn3CoFe8O16", "space_group": "P-4m2", "property": "effective masses", "method": {"name": "r²SCAN+U without spin–orbit coupling or phonons, as the bare bands' conductivity masses, averaged over each edge's carriers at 300 K", "program": "The DFT code and BoltzTraP2 26.3.1", "known_error": "We have no test on magnets, whose masses depend strongly on the functional and the U."}, "notes": ["A carrier's mass is the harmonic mean over directions.", "The distance to the next band is the least at one k-point, among the states within 0.1 eV of the edge.", "The moments are held in their order, which a real crystal may have lost at 300 K. Another order, even of nearly the same energy, can halve or double a heavy mass.", "Values are capped at 50 mₑ. A heavier mass is only rough, and the interpolation's noise can make it far too light.", "The calculated cell is nearly 4 copies of a smaller one. That folds the bands, so the next band can be the same one, brought from another wavevector.", "These masses can depend strongly on the U, and with the same U two codes differed by a quarter in one of our tests. Real carriers in such a crystal may hop as small polarons, which are left out.", "The remaining notes are on the crystal's structure and ground state.", "In our tests on oxides, the gap in r²SCAN with a U missed measured ones by 0.5 eV on average, and was about as often too wide as too narrow.", "r²SCAN+U can choose the wrong magnetic order, or give one to a crystal that really has none."], "structure": {"cell": {"a": 5.973, "c": 8.458}, "sites": [["Zn", "1a", 0, 0, 0], ["Zn", "2g", 0, 0.5, 0.2492], ["Co", "1c", 0.5, 0.5, 0.5], ["Fe", "4j", 0.2502, 0, 0.375], ["Fe", "4k", 0.2499, 0.5, 0.8746], ["O", "4j", 0.2309, 0, 0.6152], ["O", "4j", 0.2695, 0, 0.1349], ["O", "4k", 0.2305, 0.5, 0.6349], ["O", "4k", 0.27, 0.5, 0.1142]], "relaxed_in": "r²SCAN+U (U = 2.3 eV on Co and 2.5 eV on Fe)", "starting_structure": "a calculated one from the Materials Project"}, "values": {"electron_mass_mₑ": 2.4, "electron_masses_by_direction_mₑ": {"in the ab plane": 1.6, "along c": "over 50"}, "electron_density_of_states_mass_mₑ": 2.4, "effective_density_of_conduction_states_at_300_K_per_cm3": 9.3e+19, "distance_to_the_next_conduction_band_of_its_spin_eV": 0.04, "hole_mass_mₑ": 2.0, "hole_masses_by_direction_mₑ": {"in the ab plane": 1.4, "along c": "over 50"}, "hole_density_of_states_mass_mₑ": 2.2, "effective_density_of_valence_states_at_300_K_per_cm3": 8.3e+19, "distance_to_the_next_valence_band_of_its_spin_eV": 0.22}, "ground_state": {"method": "r²SCAN+U", "program": "dft", "energy_above_hull_meV_per_atom": 3, "magnetic_order": "antiferromagnetic"}, "notes_on_the_results": {"notes": ["Electrons: 1.58 mₑ in the ab plane and 1100 along c, with a harmonic mean of 2.37. Their density-of-states mass, with all bands and valleys, is 2.40 mₑ. At the edge's own wavevector, the next band of its spin lies 0.08 eV higher. Among the states within 0.1 eV of the edge, that vertical distance falls to about 0.04 eV.", "Holes: 1.35 mₑ in the ab plane and over 100000 along c, with a harmonic mean of 2.02. Their density-of-states mass, with all bands and valleys, is 2.22 mₑ. At the edge's own wavevector, the next band of its spin lies 0.32 eV lower. Among the states within 0.1 eV of the edge, that vertical distance falls to about 0.22 eV."]}, "run_times": {"this_property": ["r²SCAN+U single point with band energies, 8 runs (56 atoms, 100 k-points, spin-polarised): from 45 s (bands at 1 k-point) to 9.2 min (bands at 160 k-points) on 16 vCPUs (AMD EPYC), summing to 40 min.", "BoltzTraP2, band interpolation and Boltzmann transport (56 atoms, 14 bands, 103 irreducible k-points): 4 s on 4 vCPUs (Intel Xeon).", "Together these used 11 vCPU-hours."]}}